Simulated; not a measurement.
{"fragment": "Al(CH3)3", "formula": "AlC3H9", "covered_by": "acac*, 4 in the cell, or 2.2 a nm²", "abbreviations": {"acac": "acetylacetonate, C5H7O2"}, "face": "θ-CuAl₂(001)", "about": "Part of a network of reactions for the thermal atomic layer deposition of CuAl2 on itself. The slab was cut from the crystal at rev-vdW-DF2's lattice (a = 6.044, c = 4.870 Å), and is 7.1 Å thick, with its lowest 55% of atoms held and Al outermost. In rev-vdW-DF2 it had the lowest surface energy of 29 endings of 9 low-index faces that aren't polar, each in its smallest cell, at chemical potentials midway between those of the film's equilibria with its two neighbouring solids. In rev-vdW-DF2's tests of this slab with Cl, CO and an adatom, a finer k-mesh than the energies' moved an energy of adsorption by up to 0.07 eV (5.8%), a wider cell (where the site was the same) by 0.02 eV (1.8%), and more held layers by 0.10 eV (8.0%), where the percentages are of those energies' mean size. The film is taken to be this form of the crystal, though it may grow in another, or be amorphous.", "method": "Plane-wave PAW DFT in our DFT code. rev-vdW-DF2 made the structures and vibrations, from starts that learned potentials proposed, and r²SCAN+rVV10, optB88-vdW and RPBE are single points on those structures. optB88-vdW is close kin to rev-vdW-DF2, so their agreement shows little. RPBE has no dispersion, so it binds large fragments too weakly, to the slab and to each other. A star marks what is adsorbed. Energies are electronic, with no zero-point energy unless they say so. PET-MAD ran with D3 dispersion. The slab is Al80Cu30, with its lowest 60 atoms held, in a cell of 1.83 nm² by 27.5 Å, with a dipole correction. Its k-mesh is 2×2 shifted for structures and 3×3 for energies, which are extrapolated from a Gaussian smearing of 0.2 eV. Each energy had a search for lower electronic states. rev-vdW-DF2's also tested for a magnet, and the other methods have spin only where it found one. In a bond or a structure the slab's atoms are marked (s) and the layer's (l), and z is from the slab's highest atom under the layer alone. Atoms count as bonded within 1.22 times the sum of their covalent radii plus 0.1 Å, and hollows of different stacking aren't told apart. Wavenumbers are with the slab held still, so by the reduced mass the stretch of a bond to one of its atoms is too low, by up to about half where that atom is much the lighter. The layer is held still too, so the stretch of a heavy atom's bond to one of its light atoms can be several times too low. The layer's copies are spectators, and whatever the equation names is added to them. Every structure has that same count, which stay whole on the slab but are arranged anew, and its energy is taken against the layer alone, as its own search arranged it, which needn't be the lowest way. What is added can squeeze the spectators into the rest of a small cell, which can cost more than on a wide face at this coverage. Only a metal atom that is added, bare or in a complex, may bond to spectators, and not if one of its ligands is their like. Any other bond to one counts as another species, and so as another step. Whether such a layer would form, or last at a process's temperature, isn't tested here.", "the_layer_alone_in_rev-vdW-DF2": {"copies_by_their_bonds": {"C to 1 Al; O to 1 Al; O to 2 Al": 4}}, "known_errors": ["Against 9 binding energies of H, O and small molecules on Ru, Rh and Ir, derived from measurements, the mean absolute error was 0.33 eV (29% of the mean size) in rev-vdW-DF2, 0.49 (43%) in r²SCAN+rVV10, 0.33 (29%) in optB88-vdW and 0.29 (25%) in RPBE. In rev-vdW-DF2, all of them were too strong. RPBE's error is mostly that of NH₃ and two alkanes, which it binds too weakly or not at all. In rev-vdW-DF2, 7 differences between them of over 0.2 eV (0.61 on average) were 25% off, and 100% had the right sign. So rev-vdW-DF2 missed our pass mark (0.2 eV and 25%, with differences under 50% off and 85% right in sign). Trends between faces are barely tested. No measured case had a halogen, a precursor or a large ligand, or was on Mo or a compound.", "In all 26 whole reactions that were checked against tabulated enthalpies (of metal halides, carbonyls and RuO₄), all four methods put the way from the gaseous precursor to the film too far uphill, by a mean 1.6 to 1.9 eV a molecule (47% to 57% of the mean size). Their spread doesn't show this error, and how it's shared among the steps is unknown.", "That check is of clean faces. Among spectators only two values were checked, water's binding among O on Ru and CO's barrier to burning among O on Rh (with 0.44 of a layer, against the measured 0.5), and the mean absolute error was 0.18 eV (20% of the mean size) in rev-vdW-DF2, 0.33 (37%) in r²SCAN+rVV10, 0.18 (21%) in optB88-vdW and 0.27 (30%) in RPBE. These are too few for a pass.", "A lower arrangement may exist. A fragment that is no step's reactant has seldom had such a start.", "Of 161 random states and tops on covered faces, a search twice as long from another seed found one lower by over 0.1 eV for 29 (18%), by 1.12 eV at most, and only a higher one for 25. It found one for 1 of the 2 that had none.", "In 14 random cases with no spin in the narrower cells, VASP's r²SCAN+rVV10 gave the saddles' heights over their two ends within 0.008 eV of this program's on average (1.0% of their mean size), and 0.04 eV at worst."], "search": "The learned potential PET-MAD relaxed 56 starts, and then 32 changes to the lowest. The starts brought the free molecule down onto the layer or into a hole in it, or took its poses from the clean face, so a lower form may lie behind a barrier. Some were set aside, as a spectator broke up (1 start). Another learned potential relaxed the lowest again. DFT relaxed 5 of the proposed structures.", "reaction": "Al(CH3)3(g) → Al(CH3)3*", "its_energy_eV": {"covered": {"rev-vdW-DF2": -0.46, "r²SCAN+rVV10": -0.5, "optB88-vdW": -0.63, "RPBE": 0.33, "range": "0.96 eV, 200% of their mean size (0.17 eV without RPBE)", "signs": "differ, but only by RPBE's"}, "clean": {"rev-vdW-DF2": -0.98, "r²SCAN+rVV10": -1.14, "optB88-vdW": -1.03, "RPBE": -0.21}}, "rise_from_the_clean_face_eV": {"rev-vdW-DF2": 0.53, "r²SCAN+rVV10": 0.64, "optB88-vdW": 0.4, "RPBE": 0.53, "range": "0.24 eV, 46% of their mean size (0.24 eV without RPBE)", "signs": "agree"}, "in_rev-vdW-DF2": {"bonded": "it lies clear of the slab", "bonded_on_the_clean_face": "Al to 2 Al; C to 1 Al", "bonds_to_the_slab_Å": "none, and the nearest contact is 3.15 Å", "own_bonds_Å": {"Al1–C2": 1.97, "Al1–C6": 1.97, "Al1–C10": 1.97}, "bader_charge_e": -0.02, "bader_charges_e": {"Al1": 2.25, "C2": -0.73, "C6": -0.72, "C10": -0.71}, "work_function_eV": {"the_layer_alone": 3.61, "with_it": 3.72}, "wavenumbers_cm-1": "28 42 47 56 61 66 77 113 118 168 181 189 503 543 555 570 621 632 684 730 731 1174 1178 1181 1390 1394 1398 1400 1406 1407 2917 2918 2920 2976 2982 2982 3003 3004 3007", "to_the_nearest_spectators_Å": ["Al1–H(l) 2.29", "H11–H(l) 2.35", "H4–H(l) 2.40"], "structure_Å": "Al1 0.00 0.00 4.55; C2 -0.15 1.30 3.08; H3 -0.62 0.82 2.20; H4 -0.80 2.15 3.34; H5 0.82 1.71 2.74; C6 1.76 -0.45 5.32; H7 2.55 -0.51 4.56; H8 1.74 -1.40 5.88; H9 2.07 0.33 6.04; C10 -1.65 -0.71 5.36; H11 -2.26 -1.25 4.62; H12 -1.45 -1.40 6.19; H13 -2.29 0.10 5.75; H(l) 0.36 -1.90 3.32; H(l) -3.96 -1.34 3.00; H(l) -0.25 4.49 3.28"}, "notes": ["Some of the clean face's values are from a cell of another width.", "Al(CH3)3* is bound differently on the clean face (Al to 2 Al; C to 1 Al), so the two faces' values are of unlike states."], "run_times": ["a search for a fragment's layers with the learned potential PET-MAD (250 atoms): 6,349 s on 16 vCPUs (AMD EPYC).", "anneals by molecular dynamics, and relaxations with a learned potential, and not DFT (166 atoms): 135 s on one shared H100.", "relaxations with a learned potential, and not DFT, 2 runs (166 to 179 atoms): 3 to 4 s each on one shared H100.", "rev-vdW-DF2 relaxation of a slab in our DFT code, 9 runs (166 to 179 atoms): 133 to 1,467 s each on 16 vCPUs (AMD EPYC, Intel Xeon).", "rev-vdW-DF2 single point on a slab in our DFT code, with a search for lower electronic states, 5 runs (166 to 179 atoms): 69 to 594 s each on 16 vCPUs (AMD EPYC, Intel Xeon).", "a search for a fragment's poses with the learned potential PET-MAD (123 atoms): 1,104 s on 16 vCPUs (AMD EPYC).", "a search for a fragment's poses among spectators with the learned potential PET-MAD (179 atoms): 2,686 s on 16 vCPUs (Intel Xeon).", "r²SCAN+rVV10 single point on a slab in our DFT code, with a search for lower electronic states, 4 runs (166 to 179 atoms): 267 to 639 s each on 16 vCPUs (AMD EPYC, Intel Xeon).", "optB88-vdW single point on a slab in our DFT code, with a search for lower electronic states, 4 runs (166 to 179 atoms): 76 to 379 s each on 16 vCPUs (AMD EPYC, Intel Xeon).", "RPBE single point on a slab in our DFT code, with a search for lower electronic states, 4 runs (166 to 179 atoms): 63 to 135 s each on 16 vCPUs (AMD EPYC, Intel Xeon).", "rev-vdW-DF2 force constants of an adsorbate by finite differences in our DFT code, 3 runs (179 atoms): 607 to 1,186 s each on 16 vCPUs (AMD EPYC).", "rev-vdW-DF2 relaxation with a molecule's height held in our DFT code, with the learned potential PET-MAD choosing the steps (179 atoms): 610 s on 16 vCPUs (Intel Xeon).", "a run of our DFT code that needed more memory (179 atoms): 479 s on 16 vCPUs (AMD EPYC).", "rev-vdW-DF2 single point on a slab in our DFT code, with a search for lower electronic states (179 atoms): 977 s on 32 vCPUs (Intel Xeon)."]}